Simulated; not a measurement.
{"formula": "LaMgNi4", "space_group": "F-43m", "property": "phonon-limited electrical resistivity", "method": {"name": "An attempt at harmonic phonons and their coupling to each spin's electrons by linear response in PBEsol, without spin–orbit coupling", "program": "dft", "known_error": "It leaves out magnons and disorder of the spins, and in our tests it gave 0.24 to 0.79 times the measured resistivities of seven magnets that are ordered at 300 K, and Fe's current a polarisation of 21%, against 77% measured in a film (arXiv:2412.20531)."}, "notes": ["It's in PBEsol since we don't run r²SCAN's linear response on magnets."], "caution": "The crystal's structure or ground state is in some doubt; see the notes after the results.", "values": {"resistivity_300K_microohm_cm": null}, "structure": {"cell": {"a": 7.08}, "sites": [["La", "4a", 0, 0, 0], ["Mg", "4c", 0.25, 0.25, 0.25], ["Ni", "16e", 0.6231, 0.6231, 0.6231]], "relaxed_in": "r²SCAN", "starting_structure": "a calculated one from the Materials Project"}, "ground_state": {"method": "r²SCAN", "program": "dft", "energy_above_hull_meV_per_atom": 0, "magnetic_order": "ferromagnetic", "kind_of_order_is_decided_in_this_method": false}, "notes_on_the_results": {"notes": ["No value is given. PBEsol loses its moments, so the response would be of another state than the ground state's. Either state may be the real one.", "The remaining notes are on the crystal's structure and ground state.", "The magnetic order is undecided, since the lowest states are too close to rank with confidence. DFT often gives a metal weak moments that the real one lacks, so this one's may not be real."]}, "run_times": {"this_property": ["PBEsol single point, 3 runs (6 atoms): from 5 s (1,024 k-points) to 8 s (1,024 k-points, spin-polarised) on 4 vCPUs, summing to 19 s.", "PBEsol relaxation (6 atoms, 432 k-points, 6 steps): 6 s on 4 vCPUs (AMD EPYC).", "Together these used 1.7 vCPU-minutes."]}}